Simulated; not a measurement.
{"formula": "HgS", "space_group": "P3_221", "property": "point defect", "of": {"defect": "In on Hg's site"}, "method": {"name": "DD-RSH-CAM supercell at one k-point, with the atoms relaxed from where r²SCAN+rVV10 left them after a search in PBEsol, and corrected for its size, with r²SCAN+rVV10's changes of energy in a larger supercell of 144 atoms", "program": "VASP 6.6.1, with our DFT code for the band gap and the permittivities, and pydefect 0.10.1 for the correction", "known_error": "Seventeen donors' levels were 0.19 eV from measured ones on average, but the six deeper than 0.1 eV were 0.4 off and the worst 1.7; those tests had no larger supercell and no relaxation in the hybrid."}, "notes": ["Charges from +1 to −1 were calculated, in a supercell of 54 atoms whose images lie 12.0 Å apart. There, at one mean-value k-point, away from Γ, VASP relaxed nine defect structures with PBEsol, and then, with r²SCAN+rVV10, the best at each charge that the defect held. A relaxation stops, often at its first step in the second functional, once it is predicted to gain under 4 meV more in the first or 8 meV in the second, and that gain is counted. One that runs out of steps may have up to 50 meV left. The size correction (after Kumagai and Oba) uses a static permittivity of 15 to 21 by axis.", "Only the nearest neighbours are listed, so longer bonds may be left out.", "The remaining notes are on the crystal's structure and ground state.", "The gap in r²SCAN+rVV10 is typically 20 to 30% too narrow, by our tests."], "caution": "Some of these results are doubtful; see the notes after them.", "values": {"host_band_gap_eV": 2.36, "stable_charges": [1, -1], "further_charges_may_be_stable": true, "transition_levels": [{"charges": "+1/-1", "above_valence_band_eV": 2.23, "below_conduction_band_eV": 0.12}]}, "structure": {"cell": {"a": 4.161, "c": 9.534}, "sites": [["Hg", "3a", 0.2768, 0, "2/3"], ["S", "3b", 0.5076, 0, "1/6"]], "relaxed_in": "r²SCAN+rVV10", "starting_structure": "a measured one from the Crystallography Open Database"}, "ground_state": {"method": "r²SCAN+rVV10", "program": "our DFT code", "energy_above_hull_meV_per_atom": 0, "magnetic_order": "none"}, "notes_on_the_results": {"notes": ["VASP then relaxed the perfect cell and two of the defect's structures in DD-RSH-CAM, on the same lattice but without dispersion forces. The perfect cell's atoms moved by up to 0.01 Å, which gained 0.01 eV, and the defect's structures were given the same moves beforehand. The valence-band top is the perfect cell's highest level, moved by r²SCAN's step from its k-point to the true top. The gap of 2.36 eV is DD-RSH-CAM's by our DFT code on r²SCAN's structure, less the 0.02 eV by which relaxing narrowed it at the cell's k-point. These values leave out spin–orbit coupling, which narrows the ground state's gap by 0.02 eV. DD-RSH-CAM's share of exact exchange falls from 100% at short range to 13% at long range, which is the inverse of the crystal's electronic permittivity, and is half way between at 0.4 Å.", "With r²SCAN+rVV10, VASP also relaxed the states that are stable or nearly so in a larger supercell, of 144 atoms whose images lie 15.7 Å apart, and corrected them likewise. That changed their energies by +0.07 eV at +1 and −0.12 eV at −1. DD-RSH-CAM wasn't run in that cell, and its energies at those charges are given the same changes.", "As the Fermi level rises through the gap, the defect's charge goes from +1 to −1. (+1/−1) lies 2.23 eV above the valence-band top and 0.12 eV below the conduction-band bottom. It takes more than one electron at once, but there the charge 0 lies 0.10 eV higher by a hydrogen-like estimate, so near that a negative U isn't shown.", "Counting from the valence-band top, the study from r²SCAN+rVV10's energies, in HSE06's gap of 2.2 eV, has (+1/−1) at 1.98 eV. That puts (+1/−1) 0.23 eV below HSE06's conduction-band bottom. Not all of that study's levels are settled.", "At a charge of +1, it has 4 S at 2.43 to 2.61 Å, where Hg had 2 S at 2.39 Å, and lies 0.3 Å off the site. At a charge of −1, it has 6 S at 2.77 to 3.16 Å, where Hg had 6 S at 2.38 to 3.29 Å.", "The defect's own relaxation in DD-RSH-CAM gained 0.01 eV at +1 and 0.01 eV at −1."]}, "run_times": {"this_property": ["Our DFT code, r²SCAN DFPT permittivity and Born charges with their ground state (6 atoms, 144 k-points, further k-points of its own for the field's response): 35 s on 4 vCPUs (Intel Xeon).", "Our DFT code, RPA@r²SCAN dielectric matrix at one q-point with its ground state (6 atoms, 4 k-points, 1,283 empty bands, 150 eV screening cutoff): 8 s on 16 vCPUs (AMD EPYC).", "Our DFT code, DD-RSH-CAM single point (6 atoms, 72 k-points): 22 s on 16 vCPUs (AMD EPYC).", "Our DFT code, DD-RSH-CAM's screened stand-in single point with band energies (6 atoms, 72 k-points, bands at 2 k-points): 36 s on 16 vCPUs (Intel Xeon).", "Our DFT code, r²SCAN single point, 2 runs (6 atoms): 6 s (72 k-points) and 11 s (300 k-points) on 4 vCPUs (AMD EPYC).", "Our DFT code, r²SCAN single point with band energies, 4 runs (6 atoms): from 6 s (72 k-points, bands at 12 k-points) to 11 s (72 k-points, bands at 69 k-points) on 4 vCPUs (AMD EPYC), summing to 30 s.", "Our DFT code, HSE06 single point with band energies (6 atoms, 72 k-points, bands at 2 k-points): 20 s on 16 vCPUs (AMD EPYC).", "Our DFT code, r²SCAN DFPT Γ-point phonons, permittivity and Born charges with their ground state (6 atoms, 144 k-points, further k-points of its own for the field's response): 19 s on 16 vCPUs (AMD EPYC).", "pydefect, finite-size charge corrections, 16 runs: 2 to 3 s each on 4 vCPUs, summing to 33 s.", "Its runs, timed or not, include those on the perfect crystal, and the semilocal search for the defect's structures."]}}